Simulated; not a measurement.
{"formula": "NaLi2I2Br", "space_group": "Cmc2_1", "property": "refractive index and optical absorption", "method": {"name": "r²SCAN with spin–orbit coupling, by independent particles, with the shift that would give HSE06's gap without the coupling, and without excitons, local fields or phonons", "program": "dft", "known_error": "In our tests it missed 15 measured gaps of compounds of Tl, Pb or Bi by 0.4 eV on average, mostly too low, and eight refractive indices were 4% too high."}, "notes": ["Each transition is smeared by 0.1 eV, which limits how well an onset is placed.", "The onsets rest on HSE06's gap, which is too narrow in such halides, and leave out excitons, which lower a real edge and so take back part of that error. In our tests on five, that gap lay from 1.5 eV under the measured edge of absorption to 0.3 above it.", "The remaining notes are on the crystal's structure and ground state.", "The gap of a halide in r²SCAN+rVV10 is typically 25 to 35% too narrow, by our tests.", "With spin–orbit coupling a gap in r²SCAN+rVV10 is usually too narrow, so it needn't be nearer the real one than the gap without."], "structure": {"cell": {"a": 13.274, "b": 7.938, "c": 7.418}, "sites": [["Na", "4a", 0, 0.1539, 0], ["Li", "8b", 0.1604, 0.3288, 0.4668], ["I", "8b", 0.1758, 0.3471, 0.8371], ["Br", "4a", 0, 0.1831, 0.3789]], "relaxed_in": "r²SCAN+rVV10", "starting_structure": "a calculated one from the Alexandria database"}, "values": {"refractive_index_at_long_wavelengths": 1.72, "electronic_permittivity": 2.96, "refractive_index_at_589_nm": 1.76, "refractive_index_at_589_nm_by_polarisation": {"along a": 1.75, "along b": 1.76, "along c": 1.76}, "birefringence_at_long_wavelengths": 0.012, "birefringence_at_589_nm": 0.014, "abbe_number": 29, "onset_of_direct_absorption_at_1_per_μm_eV": 4.93, "onset_above_band_gap_eV": 0.06, "onset_of_direct_absorption_at_10_per_μm_eV": 6.03, "direct_absorption_at_589_nm_per_μm": 0, "efficiency_of_an_ideal_solar_cell_0.5_μm_thick_by_direct_absorption_percent": 0.0}, "ground_state": {"method": "r²SCAN+rVV10", "program": "dft", "energy_above_hull_meV_per_atom": 50, "magnetic_order": "none"}, "notes_on_the_results": {"notes": ["Every transition is moved up by 0.40 eV, which without the coupling would make the least direct gap 5.16 eV, as in HSE06. The coupling narrows r²SCAN's least direct gap by 0.29 eV, to 4.47 eV, which the shift makes 4.87 eV. It narrows r²SCAN's band gap by 0.29 eV, and the same change turns the 5.16 eV in HSE06 into 4.87 eV.", "The polarisations' onsets lie close together: their spread, from where one reaches 1 per μm to where all do, is 0.07 eV.", "Up to 12 eV, the mean ε₂, smoothed by 0.1 eV, has peaks of 5.0 at 7.4 eV and 5.6 at 8.5 eV.", "Without the coupling, by the same functional and shift, absorption would reach 1 per μm at 5.20 eV, which is 0.04 eV above its band gap of 5.16 eV; the spread between polarisations would be 0.11 eV; the index at 589 nm would be 1.75; the Abbe number would be 29.3; a film's efficiency would be 0.0%."]}, "run_times": {"this_property": ["r²SCAN single point, 2 runs (12 atoms): 14 s (3×3×3 k-mesh) and 30 s (5×5×5 k-mesh) on 4 vCPUs (Intel Xeon).", "r²SCAN single point with band energies (12 atoms, 3×3×3 k-mesh, bands at 51 k-points): 11 s on 16 vCPUs (Intel Xeon).", "r²SCAN single point with band energies (12 atoms, 3×3×3 k-mesh, bands at 4 k-points): 16 s on 4 vCPUs (Intel Xeon).", "HSE06 single point with band energies (12 atoms, 3×3×3 k-mesh, bands at 5 k-points): 18 s on 16 vCPUs (Intel Xeon).", "r²SCAN+SOC single point with band energies (12 atoms, 3×3×3 k-mesh, with a search for the band edges over many further k-points): 16 s on 16 vCPUs (Intel Xeon).", "r²SCAN+SOC single point with independent-particle optics (12 atoms, 64 k-points, 1,728-point k-mesh for the optics, 248 bands): 12 min on 16 vCPUs (Intel Xeon).", "r²SCAN single point with independent-particle optics (12 atoms, 64 k-points, 1,728-point k-mesh for the optics, 124 bands): 2.0 min on 16 vCPUs (Intel Xeon).", "r²SCAN single point with independent-particle optics (12 atoms, 48 k-points, 12-point k-mesh for the optics, 124 bands, k·p interpolation between the k-points): 79 s on 4 vCPUs (Intel Xeon).", "Together these used 4.1 vCPU-hours."]}}